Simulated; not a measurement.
{"formula": "YbIn3", "space_group": "Pm-3m", "property": "sound speeds, the Debye temperature, and rough estimates of the thermal conductivity", "method": {"name": "Christoffel's equation for sound, starting from the crystal as relaxed in BLYP", "program": "dft", "run_in": "BLYP", "by_quantity": ["Debye temperature, longitudinal speed of sound, transverse speed of sound: BLYP, from the elastic constants"], "in_general": "The elastic constants, from strained cells in the ground state's own method, give the speeds and the Debye temperature. Cahill's model gives the conductivity of a glass, and Slack's formula a rough one for the crystal, with no scattering calculated and the anharmonicity guessed from Poisson's ratio. In our test on 51 measured crystals, with r²SCAN's elastic constants, Slack's was typically off by a factor of 2.6, either way. The ground state's own program gives the stresses. Our own scripts fit the elastic constants to them, and apply the published formulas."}, "structure": {"cell": {"a": 4.817}, "sites": [["Yb", "1a", 0, 0, 0], ["In", "3c", 0, 0.5, 0.5]], "relaxed_in": "BLYP", "starting_structure": "a measured one from the Crystallography Open Database"}, "values": {"longitudinal_sound_speed_of_a_polycrystal_in_km/s": 2.52, "shear_sound_speed_of_a_polycrystal_in_km/s": 1.36, "Debye_mean_of_the_sound_speeds_in_km/s": 1.51, "highest_sound_speed_in_any_direction_in_km/s": 2.57, "lowest_sound_speed_in_any_direction_in_km/s": 1.25, "acoustic_impedance_of_a_polycrystal_in_MRayl": 19.3, "Debye_temperature_from_the_elastic_constants_in_K": 149, "least_lattice_thermal_conductivity_at_300_K_by_Cahill's_model_in_W/(m_K)": 0.31, "lattice_thermal_conductivity_at_300_K_by_Slack's_formula_in_W/(m_K)": null}, "notes_on_the_results": {"notes": ["Sound, from the elastic constants by the DFT code's BLYP: in a polycrystal 2.52 km/s lengthwise and 1.36 in shear, from a bulk modulus of 29.7 GPa, a shear modulus of 14.2 GPa and a density of 7.69 g/cm³. Its acoustic impedance is 19.3 MRayl.", "The three waves' speeds in km/s are 2.44, 1.44 and 1.44 along a. Over all directions they range from 1.25 to 2.57.", "Debye temperature: 149 K, from a mean speed of 1.51 km/s, which is over the single crystal's directions and weights the slowest waves most.", "Cahill's model gives 0.31 W/(m K) at 300 K for the conductivity that its lattice would have as a glass, which is roughly the least that it could have.", "In BLYP it is a metal, whose electrons carry and scatter heat, so Slack's estimate is left out."]}, "run_times": {"this_calculation": ["BLYP relaxation in a fixed cell for the elastic constants, 2 runs (4 atoms, 15×15×15 k-mesh, 1 step): 8 to 9 s each on 16 vCPUs (AMD EPYC)."]}}